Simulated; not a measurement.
{"formula": "FeRuP", "space_group": "P4/nmm", "property": "orbital make-up of the electronic states", "method": {"name": "r²SCAN, with Löwdin's projections of the states", "program": "our DFT code", "known_error": "In our tests on 61 crystals, our DFT code and VASP agreed within 0.05 eV on a centre and 1 point on a share nine times in ten, but another choice of orbitals often changes a share by 10 to 60% of itself, and typically moves a centre by 0.1 eV, or by 0.3 for an early metal's d and 0.7 for a metal's p."}, "notes": ["Our DFT code projects the states on free atoms' orbitals, made orthogonal by Löwdin's method, and our own script averages over energy, so counts and shares are approximate.", "A shell's centre is the mean energy of the middle 80% of its filled states, over all its element's atoms, and its marks are the means around their 10% and 90% points. Its count includes its share of the bonds, so a formally empty shell has one too.", "Energies are from the Fermi level, and states are counted down to −12 eV, or −17 for P 3p. A shell may have gaps between its marks, so its centre is a mean and needn't be a level. Weight in a distant band can pull a mark far out, and the centre too.", "Densities of states are of both spins, and are converged to about 5%, except beside narrow peaks and in dips. Those at the Fermi level are averaged over about 0.1 eV, so beside a steep edge they take in its tail.", "The rest of the states lies in shells that aren't named, such as most elements' outer s, or in no orbital, as between the atoms. Most metals' empty p shells aren't projected on, so their neighbours' counts and shares take in part of that weight.", "The remaining notes are on the crystal's structure and ground state.", "r²SCAN puts the magnetic metals Cr, Fe and Co too low in energy beside many of their compounds, so one that has been made can seem unstable, most of all where that element is among its competing phases.", "In square sheets of Fe in tetrahedra, r²SCAN gives moments that are too large, and often a gap. Real crystals with such sheets are mostly metals, with smaller moments or, as in FeSe and LiFeAs, no magnetic order.", "r²SCAN can give a metal moments that are too large, or that the real one lacks, and can choose the wrong order."], "structure": {"origin_choice": 2, "cell": {"a": 3.481, "c": 6.068}, "sites": [["Fe", "2a", 0.75, 0.25, 0], ["Ru", "2c", 0.25, 0.25, 0.3562], ["P", "2c", 0.25, 0.25, 0.7289]], "relaxed_in": "r²SCAN", "starting_structure": "a calculated one from the Alexandria database"}, "values": {"filled_shells": {"Fe 3d": {"electrons_per_atom": 6.7, "centre_eV": -3.33, "lower_mark_eV": -5.8, "upper_mark_eV": -1.2}, "Ru 4d": {"electrons_per_atom": 7.3, "centre_eV": -2.83, "lower_mark_eV": -6.1, "upper_mark_eV": -0.7}, "P 3p": {"electrons_per_atom": 3.6, "centre_eV": -5.85, "lower_mark_eV": -7.7, "upper_mark_eV": -2.5}}, "states_at_the_fermi_level_per_eV_per_atom": 0.3, "mean_states_per_eV_per_atom_in_ranges_from_the_fermi_level": {"−1.5 to 0 eV": 0.79, "−0.3 to 0 eV": 0.25, "0 to 0.3 eV": 0.31, "0 to 1.5 eV": 0.74}, "shares_at_the_fermi_level_percent": {"Fe 3d": 44, "Ru 4d": 42, "P 3p": 9, "the rest": 6}, "states_at_the_fermi_level_per_eV_per_atom_of_its_element": {"Fe 3d": 0.39, "Ru 4d": 0.37, "P 3p": 0.078}}, "ground_state": {"method": "r²SCAN", "program": "our DFT code", "energy_above_hull_meV_per_atom": 14, "magnetic_order": "antiferromagnetic"}, "notes_on_the_results": {"notes": ["Within 1.5 eV of the Fermi level the density of states, per eV and atom and averaged over about 0.1 eV, is highest (1.33) at −0.70 eV. It stays above half of that from −2.23 to −0.48 eV, which reaches beyond those 1.5 eV. Within 1.5 eV of the Fermi level it is lowest (0.23) at −0.20 eV."]}, "run_times": {"this_property": ["Our DFT code, r²SCAN single point with density of states (12 atoms, 300 k-points, 2,166-point k-mesh for the density of states, spin-polarised): 22 s on 16 vCPUs (Intel Xeon)."]}}